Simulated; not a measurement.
{"formula": "Fe2Si", "space_group": "P-3m1", "property": "surface energy and work function", "of": {"face": "(1 1 -2 0)", "termination": "Fe2Si, with Fe2Si at 1.95 Å beneath it as cut"}, "method": {"name": "r²SCAN on a slab", "program": "dft", "known_error": "In our r²SCAN tests on four faces of Fe and Ni, work functions were 0.25 to 1.0 eV too low, and Fe's mean surface energy matched measurement; other magnets' are untested."}, "notes": ["The slab was started in the crystal's magnetic order, and no other was tried at the face.", "The surface stress is rough: in our test on one face of a metal, it went from 0.8 to 1.9 N/m with the mesh and the thickness.", "The moments are sizes, for each element's outermost atoms, however deep those lie. Each is within a sphere whose radius is about 0.4 of its atom's shortest bond, so a change in that bond at the face changes the value by that alone.", "The cut breaks 36.9 Fe–Si (2.35 to 2.73 Å) and 30.8 Fe–Fe (2.41 to 2.83 Å) bonds per nm², for the two new faces together.", "The slab is bare and stoichiometric. A learned potential (PET-OMat) chose its cut and starting positions, from which r²SCAN relaxed it. A reconstruction may have been missed, and no other thickness was tried.", "The remaining notes are on the crystal's structure and ground state.", "r²SCAN puts the magnetic metals Cr, Fe and Co too low in energy beside many of their compounds, so one that has been made can seem unstable, most of all where that element is among its competing phases.", "r²SCAN can give a metal moments that are too large, or that the real one lacks, and can choose the wrong order."], "structure": {"cell": {"a": 3.898, "c": 4.813}, "sites": [["Fe", "1a", 0, 0, 0], ["Fe", "1b", 0, 0, 0.5], ["Fe", "2d", "1/3", "2/3", 0.1789], ["Si", "2d", "1/3", "2/3", 0.6797]], "relaxed_in": "r²SCAN", "starting_structure": "a calculated one from the Materials Project", "slab": {"atoms": 72, "thickness_A": 11.7, "surface_cell": {"a": 6.75, "b": 9.63, "gamma": 90.0}}}, "values": {"surface_energy_J_per_m2": 2.24, "work_function_eV": 4.76, "tensile_surface_stress_averaged_over_directions_N_per_m": 1.9, "outer_atoms_move_out_from_slab_middle_A": {"Fe": {"least": -0.12, "greatest": 0.11}, "Si": 0.1}, "moment_within_spheres_of_topmost_atoms_μB": {"Fe": {"least": 0, "greatest": 2.87}}, "their_moment_within_spheres_in_the_crystal_μB": {"Fe": {"least": 0, "greatest": 2.83}}}, "ground_state": {"method": "r²SCAN", "program": "dft", "energy_above_hull_meV_per_atom": 28, "magnetic_order": "antiferromagnetic"}, "run_times": {"this_property": ["The learned potential PET-OMat, first guess at the structure, which DFT may not use (12 atoms): 9 s on 4 vCPUs (AMD EPYC).", "The learned potential PET-OMat, screening and relaxations of candidate slabs, 4 runs: from 27 s (at most 96 atoms, 1 face) to 2.2 min (at most 96 atoms, 12 faces) on 16 vCPUs, summing to 4.2 min.", "r²SCAN relaxation in a fixed cell, 4 runs (spin-polarised, cell with vacuum): from 2.3 min (24 atoms, 100 k-points, 5 steps) to 33 min (48 atoms, 60 k-points, 5 steps) on 16 vCPUs (AMD EPYC), summing to 71 min.", "r²SCAN single point (72 atoms, 48 k-points, spin-polarised, cell with vacuum): 6.4 min on 32 vCPUs (AMD EPYC).", "r²SCAN single point, 7 runs (spin-polarised): from 15 s (12 atoms, 1,372 k-points) to 33 min (48 atoms, 112 k-points, cell with vacuum) on 16 vCPUs (AMD EPYC), summing to 46 min.", "Together these used 36 vCPU-hours.", "These runs were for 4 cuts of its faces together."]}}